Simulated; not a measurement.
{"formula": "DyRu2Si2", "space_group": "I4/mmm", "property": "plasma frequency and Fermi velocity", "method": {"name": "r²SCAN", "program": "Our DFT code and BoltzTraP2 26.3.1", "known_error": "In our tests on 28 metals, its plasma frequencies missed the measured ones by 13% in the median and were mostly too high, most of all in the magnets Fe and FeSn, at 1.7 and 2.6 times the measured."}, "notes": ["BoltzTraP2 interpolated the bands from 264 irreducible k-points. The sums over the Fermi surface are at 300 K, without spin–orbit coupling. The plasma frequency is Drude's, unscreened. All electrons are taken to have one mean free path λ, which isn't calculated. Correlations that make electrons heavier are left out.", "The remaining notes are on the crystal's structure and ground state.", "Dy is calculated as trivalent, with its 4f electrons held in the core, so their moment and levels are left out. Its PAW file is pslibrary's, regenerated with an added f projector that was set by agreement with VASP."], "structure": {"cell": {"a": 4.162, "c": 9.508}, "sites": [["Dy", "2a", 0, 0, 0], ["Ru", "4d", 0, 0.5, 0.25], ["Si", "4e", 0, 0, 0.3675]], "relaxed_in": "r²SCAN", "starting_structure": "a measured one from the Crystallography Open Database"}, "values": {"plasma_frequency_eV": 4.8, "rms_fermi_velocity_1e5_m_per_s": 5.98, "resistivity_times_mean_free_path_1e-16_ohm_m2": 13.3, "lowest_plasma_frequency_eV": 4.28, "highest_plasma_frequency_eV": 5.69, "resistivity_times_mean_free_path_along_best_axis_1e-16_ohm_m2": 9.71, "resistivity_times_mean_free_path_along_worst_axis_1e-16_ohm_m2": 16.2}, "ground_state": {"method": "r²SCAN", "program": "our DFT code", "energy_above_hull_meV_per_atom": 0, "magnetic_order_without_4f_moments": "none"}, "notes_on_the_results": {"notes": ["The plasma frequency is 4.28 eV in the ab plane and 5.69 along c, with a root mean square of 4.80. On their own k-mesh, these sums have 0.41 states per eV and atom at the Fermi level.", "The resistivity times λ is 16.2 × 10⁻¹⁶ Ω m² in the ab plane and 9.71 along c, with a harmonic mean of 13.3."]}, "run_times": {"this_property": ["Our DFT code, r²SCAN single point with band energies, 3 runs (5 atoms, 512 k-points): from 7 s (bands at 89 k-points) to 12 s (bands at 320 k-points) on 4 vCPUs (AMD EPYC), summing to 28 s.", "BoltzTraP2, band interpolation and Boltzmann transport, 2 runs (5 atoms, 5 bands): 7 s (89 irreducible k-points) and 7 s (264 irreducible k-points) on 4 vCPUs (AMD EPYC).", "Together these used 2.8 vCPU-minutes."]}}